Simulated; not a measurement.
{"formula": "Zr7Ir3", "space_group": "P6_3mc", "property": "Mössbauer parameters", "of": {"nucleus": "193Ir"}, "method": {"name": "r²SCAN", "program": "dft", "known_error": "These runs use's own PAW data, which differ from the ground state's."}, "notes": ["Spin–orbit coupling is left out, which can move the gradients at and beside Ir. In our tests it moved some heavy elements' by next to nothing, and Bi's in Bi₂Se₃ by over half."], "structure": {"cell": {"a": 9.231, "c": 5.743}, "sites": [["Zr", "2b", "1/3", "2/3", 0], ["Zr", "6c", 0.1322, 0.8678, 0.195], ["Zr", "6c", 0.4633, 0.5367, 0.4885], ["Ir", "6c", 0.1891, 0.8109, 0.745]], "relaxed_in": "r²SCAN", "starting_structure": "a calculated one from the Alexandria database"}, "values": {"sites": {"Ir": {"isomer_shift_mm_per_s": 2.96, "quadrupole_splitting_mm_per_s": 6.39, "Vzz_1e21_V_per_m2": 41.0, "asymmetry": 0.25, "Vzz_axis": "at 49° to its shortest bond (to Zr)"}}}, "ground_state": {"method": "r²SCAN", "program": "dft", "energy_above_hull_meV_per_atom": 28, "magnetic_order": "none"}, "notes_on_the_results": {"notes": ["The parameters are for atoms at rest. Velocities are for the γ ray of 73 keV. The splitting has the sign of eQVzz, for the ground level's tabulated quadrupole moment Q of +751 mb (Stone, IAEA, INDC(NDS)-0833, 2021).", "By Löwdin's projections in the DFT code, Ir's d orbitals hold 8.00 electrons, and dxy + dx²−y² − (dxz + dyz)/2 − dz² is −0.01, with z along the axis of Vzz. These counts move charge from anions to cations, so they compare only between sites with like neighbours, and to about 0.03 electron. A positive imbalance makes Vzz more positive, but uneven p orbitals, which aren't counted, often outweigh it.", "The isomer shift is against Ir metal, from the density at the nucleus by a straight line that is fitted to the measured shifts of 7 sites. So few sites make the known error itself unsure, and five of them are complex ions, which we calculated in salts of our own choice."]}, "run_times": {"this_property": ["r²SCAN single point with electric field gradients (20 atoms, 539 k-points): 3.5 min on 4 vCPUs (Intel Xeon).", "r²SCAN single point with electric field gradients on a coarser k-mesh as a check (20 atoms, 324 k-points): 58 s on 4 vCPUs (Intel Xeon).", "r²SCAN single point (20 atoms, 324 k-points): 43 s on 16 vCPUs (Intel Xeon).", "Together these used 29 vCPU-minutes."]}}